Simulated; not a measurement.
{"formula": "NaZnHP2O7", "space_group": "P-1", "property": "large polarons", "method": {"name": "r²SCAN, by Fröhlich's model and Feynman's solution of it, from the band masses, the Born charges and the vibrations at Γ", "program": "dft", "known_error": "In our tests on six simple semiconductors and halides, the electrons' coupling lay within 20% of the value that follows from measurements in five (listed by Devreese, arXiv:cond-mat/0004497) and was half of it in CuCl (whose measured phonon we took from memory), and holes, edges of d or f bands and compounds of Pb, Bi or Po weren't tested."}, "notes": ["Masses are in electron masses, at the polar phonons' energy from each band edge, and α is the Fröhlich coupling. The model leaves out short-range forces, which can trap a carrier whatever its α.", "Here k is in the reciprocal vectors of the cell that is given.", "The remaining notes are on the crystal's structure and ground state.", "The gap in r²SCAN is typically 20 to 30% too narrow, by our tests."], "structure": {"cell": {"a": 6.523, "b": 6.484, "c": 6.687, "alpha": 83.99, "beta": 66.47, "gamma": 87.5}, "sites": [["Na", "2i", 0.1885, 0.3411, 0.261], ["Zn", "2i", 0.2177, 0.8527, 0.8768], ["H", "2i", 0.0773, 0.7145, 0.2973], ["P", "2i", 0.2384, 0.3588, 0.7804], ["P", "2i", 0.3353, 0.8785, 0.3647], ["O", "2i", 0.1171, 0.4098, 0.6291], ["O", "2i", 0.1352, 0.1698, 0.9459], ["O", "2i", 0.1626, 0.8825, 0.5948], ["O", "2i", 0.2292, 0.7944, 0.2162], ["O", "2i", 0.2648, 0.5372, 0.8968], ["O", "2i", 0.452, 0.0794, 0.2522], ["O", "2i", 0.4851, 0.2906, 0.6223]], "relaxed_in": "r²SCAN", "starting_structure": "a calculated one from the Materials Project"}, "values": {"electron_frohlich_coupling": 2.62, "electron_polaron_binding_meV": 188, "electron_polaron_mass_m_e": 0.84, "hole_frohlich_coupling": 9.9, "hole_polaron_binding_meV": null, "hole_polaron_mass_m_e": null, "mean_longitudinal_polar_phonon_meV": 69}, "ground_state": {"method": "r²SCAN", "program": "dft", "energy_above_hull_meV_per_atom": 0, "magnetic_order": "none"}, "notes_on_the_results": {"notes": ["ε∞ is 2.66 and ε₀ is 7.97, and 1/ε∞ − 1/ε₀, as a mean over directions, is 0.248. The longitudinal polar modes that screen most lie between 27 and 155 meV. One mean stands for them only roughly.", "Electrons, at Γ: the conductivity mass is 0.49, and α uses ⟨√m⟩² = 0.49. Summed over the polar modes, α is 2.62, and with a mean phonon of 69 meV the length √(ħ/2mω) is 10.6 Å. The polaron is bound by 188 meV, and its mass is 0.84.", "Holes, at a point near k = (0.23, 0.54, 0.46): the conductivity mass is 6.0, and α uses ⟨√m⟩² = 7.1. Summed over the polar modes, α is 9.90, and with a mean phonon of 71 meV the length √(ħ/2mω) is 2.8 Å. The polaron is bound by 941 meV, and its mass is 1200. With the band's anisotropy, the coupling adds to the polaron's mass, to first order, as α = 14.22 would in a round band. By direction and band, the masses run from about 2.0 to 36 or more, so one mass stands for them only roughly. The polaron's binding and mass count as no value, since so strongly coupled a carrier may well trap itself and hop, which a large polaron's model doesn't describe. Many carriers would lie further from the edge than the band was followed, so the conductivity mass and the polaron's mass are rough.", "Each band within 0.12 eV of an edge is calculated out to 0.4 Å⁻¹ from it, and interpolated smoothly between the calculated directions. The conductivity mass is from the carriers' mean squared speed in those bands, by Boltzmann's weights. Their kT is set to two fifths of the phonons' energy, so that a parabolic band's current would be carried at that energy.", "For the coupling and the range of masses, a band is taken as a parabola in each direction, which understates α and the polaron's mass where it flattens further out. Where it doesn't reach the phonons' energy, the parabola is fitted where it comes nearest to that, and is rough. In the coupling, a split-off band counts by its Boltzmann factor at 300 K, or is left out if it's over 0.04 eV away and flat in some direction. A polaron's mass is the conductivity mass times the factor that Feynman's whole solution gives for the ellipsoid that best fits its band."]}, "run_times": {"this_property": ["r²SCAN DFPT Γ-point phonons, permittivity and Born charges with their ground state (24 atoms, 48 k-points, further k-points of its own for the field's response): 2.0 min on 16 vCPUs (Intel Xeon).", "r²SCAN single point with band energies, 3 runs (24 atoms, 48 k-points): from 7 s (bands at 1 k-point) to 46 s (bands at 393 k-points) on 16 vCPUs, summing to 76 s.", "Together these used 53 vCPU-minutes."]}}